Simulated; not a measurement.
{"formula": "SrMg2Ag4", "space_group": "I4/mmm", "property": "orbital make-up of the electronic states", "method": {"name": "r²SCAN, with Löwdin's projections of the states", "program": "our DFT code", "known_error": "In our tests on 61 crystals, our DFT code and VASP agreed within 0.05 eV on a centre and 1 point on a share nine times in ten, but another choice of orbitals often changes a share by 10 to 60% of itself, and typically moves a centre by 0.1 eV, or by 0.3 for an early metal's d and 0.7 for a metal's p."}, "notes": ["Our DFT code projects the states on free atoms' orbitals, made orthogonal by Löwdin's method, and our own script averages over energy, so counts and shares are approximate.", "A shell's centre is the mean energy of the middle 80% of its filled states, over all its element's atoms, and its marks are the means around their 10% and 90% points. Its count includes its share of the bonds, so a formally empty shell has one too.", "Energies are from the Fermi level, and states are counted down to −12 eV. A shell may have gaps between its marks, so its centre is a mean and needn't be a level. Weight in a distant band can pull a mark far out, and the centre too.", "Densities of states are of both spins, and are converged to about 5%, except beside narrow peaks and in dips. Those at the Fermi level are averaged over about 0.1 eV, so beside a steep edge they take in its tail.", "The empty d shell of Sr is projected on for the shares, and not for the counts.", "The d shell of Sr is wide enough to take in part of the neighbours' states, so its weight at the Fermi level can be too high."], "caution": "Some of these results are doubtful; see the notes after them.", "values": {"filled_shells": {"Ag 4d": {"electrons_per_atom": 9.9, "centre_eV": -5.07, "lower_mark_eV": -5.8, "upper_mark_eV": -4.2}}, "states_at_the_fermi_level_per_eV_per_atom": 0.38, "mean_states_per_eV_per_atom_in_ranges_from_the_fermi_level": {"−1.5 to 0 eV": 0.31, "−0.3 to 0 eV": 0.31, "0 to 0.3 eV": 0.42, "0 to 1.5 eV": 0.38}, "shares_at_the_fermi_level_percent": {"Sr 4d": 27, "Ag 4d": 5, "the rest": 69}, "states_at_the_fermi_level_per_eV_per_atom_of_its_element": {"Sr 4d": 0.7, "Ag 4d": 0.031}}, "structure": {"cell": {"a": 7.226, "c": 5.704}, "sites": [["Sr", "2a", 0, 0, 0], ["Mg", "4d", 0, 0.5, 0.25], ["Ag", "8h", 0.3064, 0.3064, 0]], "relaxed_in": "r²SCAN", "starting_structure": "a calculated one from the Alexandria database"}, "ground_state": {"method": "r²SCAN", "program": "our DFT code", "energy_above_hull_meV_per_atom": 17, "magnetic_order": "none"}, "notes_on_the_results": {"notes": ["Within 1.5 eV of the Fermi level the density of states, per eV and atom and averaged over about 0.1 eV, is highest (0.43) at +0.40 eV. Within 1.5 eV of the Fermi level it is lowest (0.22) at the upper end of that range.", "The rest of the states lies in shells that aren't named, such as most elements' outer s, or in no orbital, as between the atoms. At the Fermi level it is so large that the named shells are a poor description. Most metals' empty p shells aren't projected on, so their neighbours' counts and shares take in part of that weight."]}, "run_times": {"this_property": ["Our DFT code, r²SCAN single point with density of states, 2 runs (7 atoms, 8×8×8 k-mesh, 15×15×15 k-mesh for the density of states): 15 s each on 16 vCPUs (AMD EPYC).", "Of these, the runs added for the analysis of the shells (methods run: r²SCAN) used 4.0 vCPU-minutes.", "Of these, the runs added for the analysis of the Fermi level (methods run: r²SCAN) used 4.0 vCPU-minutes.", "A calculation may also rest on runs that weren't added for it."]}}